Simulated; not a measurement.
{"film": "Cu", "face": "Cu(111)", "precursor": "Cu(acac)2", "co_reactants": ["CH3CH2I", "H2"], "abbreviations": {"Hacac": "acetylacetone (enol), C5H8O2", "acac": "acetylacetonate, C5H7O2"}, "about": "A calculated cycle of thermal atomic layer deposition (ALD), in growth on one face of the film itself, so it says nothing of nucleation on another material. Its values are calculated, and use a measurement only where they say so. The precursor and the process may never have been tried, and volatility wasn't calculated. * marks an adsorbed species, (g) a gas and (s) a solid. Formulas show which atoms are joined, and no multiple bonds.", "caveat": "In rev-vdW-DF2's tests of this slab with Cl, CO and an adatom, a finer k-mesh than the energies' moved an energy of adsorption by up to 0.02 eV (1.4%), a wider cell (where the site was the same) by 0.03 eV (2.2%), and more held layers by 0.04 eV (3.0%), where the percentages are of those energies' mean size.", "series": ["Thermal ALD on Cu(111) with CH3CH2I and then H2, in which the metal's precursor changes", "Thermal ALD on Cu(111) from Cu(acac)2, in which the co-reactant changes", "Thermal ALD from Cu(acac)2 and CH3CH2I and then H2, in which the film or its face changes"], "conditions": "Cu(acac)2 at 10 Pa for 2 s, then CH3CH2I at 100 Pa for 10 s, then H2 at 100 Pa for 10 s, each followed by 5 s in vacuum.", "method": {"slab": "The slab was cut from the crystal at rev-vdW-DF2's lattice (a = 3.608 Å), and is 6.2 Å thick, with its lowest 50% of atoms held.", "dft": "Plane-wave PAW DFT in our DFT code. Each adsorbed fragment and each step was calculated alone on a slab about 11 to 14 Å wide. Learned potentials proposed poses and paths, and rev-vdW-DF2 gave the structures and the adsorbates' harmonic vibrations. r²SCAN+rVV10, optB88-vdW and RPBE are single points on those. optB88-vdW is close kin to rev-vdW-DF2, so their agreement shows little. RPBE has no dispersion, and can leave a molecule unbound on those structures, which acts as a false barrier to its landing, so its kinetics means little for bulky precursors.", "network": "The steps were listed by rule: the loss of each ligand, the scissions of small fragments, chosen transfers of H and of ligands, and the ways to volatile products. A step outside that list may be faster. A metal complex or silane that any of our cycles doses is taken only in the pose in which it lands, even where a step makes it on the face. Some have a form that is lower by 0.2 to about 2 eV, so such a step can be far too slow. A larger ligand breaks down only by the one or two routes that a rough search with the learned potential PET-MAD found easiest, and takes H in one order. That choice matters: for one Ru precursor, adding other cycles' carbon fragments cut the growth 7 to 600 times, and the precursor's own deposition thousands of times.", "rates": "Harmonic transition-state theory, on the adsorbates' own modes less a saddle's lowest, with those under 50 cm⁻¹ raised to that, and ideal gases with their full entropy. There's no tunnelling, and equivalent paths count once. Diffusion and a molecule's landing in its adsorbed state are assumed to have no barrier. An atom joins or leaves a solid, with no barrier, as a bare adatom. On a flat face a lone one usually lies well above the solid, so the last ligand may leave more easily at a real step or island. A metal atom can also do so with one of the face's O, as at a kink, and in a further run with one halogen. Either can give etching, which may or may not be real. Where DFT's layers of a compound film's own elements, or of Al or Zn, gather into islands, atoms also pass straight between those and the solids, which can speed etching as well as growth, though a step's values are a lone adatom's. Other atoms first have to leave theirs.", "simulation": "Our own mean-field rate equations, with 15 sites a nm² and nothing fitted to measurements, ran from the clean face for up to 100 cycles. Residues can go on building up for thousands, so even a growth that isn't marked as still changing may later fall, or stop. By-products never return, one with a metal, Si or B but no C or H leaves no faster than its vapour pressure in that functional allows (where it isn't also a reactant, and the calculated solids and 100 Pa of O2 can make it up; RPBE's is often many powers of ten above the others', and can give false etching), and the face keeps its structure. In a cycle, residues stay on top and block the face, and a solid that their chemical potentials favour is only noted. The precursor was also run by itself, on the steps that all its cycles on this face share, and once more with its metal's carbides, nitrides, oxides and phosphides free to grow and one atomic layer of the film within reach. Any carbon of its own can also become graphite, with no barrier, in a third such run, and in no other. In those three its own O, and its N except on a nitride, are crowded as its other fragments are. No other solid has a surface of its own, so the model can miss the growth of an oxide that ends a real window. The cycles ended sooner only where they repeated exactly, or were very slow to integrate. Any others are marked as still changing if their deposit varied by over 5% plus 0.005 atoms a nm² in the last 30, unless they swing. A swing's mean can depend on the time steps. Bare foreign adatoms that are under 1e-20 a site name no solid, unless the face also holds islands of them, or bare carbon chains.", "crowding": "A fragment's binding weakens as in DFT's layers of it, or of one with the same two or more atoms other than H, and steeply beyond the densest, which a small cell can make too sharp for a large ligand. Any other, and NH3, is raised by the layer's spreading pressure times its van der Waals footprint, and if it's volatile by at most its binding. Any attraction in DFT's layers is left out, unless single atoms gather into islands. A gas with a calculated vapour pressure counts as volatile above 1e-4 Pa, a sharp switch that can itself start or stop the growth. Only this cycle's own layers lend their curves, so another cycle on this face may crowd the same fragment differently. A molecule that may lie on top of the layer takes almost no room, so one that evaporates slowly can pile up past a layer. A metal complex's saddle is raised as its reactants are, and any other by the mean of its two sides. There are no hydrogen bonds between unlike species, so NH3 and H2O are hindered too much. In 5678 of our rev-vdW-DF2 calculations of a fragment or a saddle in a layer of another, made after this rule was chosen, the mean rise was 0.52 eV, and 0.80 eV by this rule, whose mean error was 0.50 eV (77% of the rises' mean size). 40% of those layers were of O, CO, Cl or F, and 75% on pure metals. A full layer can jam, since a step's products need their whole size in it, which can give a false lack of growth. Growth can be very sensitive to those sizes: making one residue 7% smaller cut one cycle's a hundredfold, and giving fragments that differ only in H their own sizes, in place of one, moved some onsets by over 200 K, in several functionals alike. The model also assumes that H crowds only H, that bare metal atoms crowd only each other, that a co-reactant's own O, N, halogen, Si, B, Al or Zn species crowd only each other (but for O beside a halide or oxide precursor), and that all the rest crowd each other. In DFT's layers those groups do crowd each other. The assumption stands in for a real layer's defects and for reactions on top of it, so the groups' amounts can add up to more than a real face holds. One further run has a single group. Where a layer was calculated in two cells, and its lone fragment binds more strongly in the wider one than in the narrower, that gain is left out, as is any smaller repulsion."}, "checks_against_measurements": ["This model missed our pass mark against published processes (70% of each outcome right, and temperatures within 50 K, better than guessing their median and 75% in order). So did an earlier version, whose cases guided its changes. It ran at its own doses, on flat faces, and is fitted to no case, but wasn't built blind to any. Growth counted, self-limited or not, at any temperature that the paper tried, unless one foreign solid stayed favoured. The figures are rev-vdW-DF2's. Its new cases are too few for a pass. Of 6 processes that grew the metal, it grew it in 3, but all of those are just old cases with one more dose. In 6 that grew an oxide or a nitride, it grew no metal, but nothing else either. For 7 precursors, its temperatures of decomposition were a mean 219 K from the published ones (42% of the absolute temperature; +162 K with its sign), or 120 K (23%; +40 K) if their carbon can become graphite, against 85 K for guessing their median. Many of the published ones are only upper bounds, and one is disputed. On the old cases, which are no test of the changes, it grew the metal in 19 of the 24 that did (RPBE in 4, and rev-vdW-DF2 in 2 if every adsorbate crowds every other), and wrongly in 3 of the 11 that didn't. It was off by 78 K (16%; +58 K) in 18 lowest reported temperatures of growth, against 47 K for guessing, and by 267 K (50%; +255 K) in 8 of decomposition, or 126 K (24%; +37 K) with graphite, against 86 K. Temperatures outside 50 to 650 °C count as those ends, and without graphite 9 of the 15 precursors didn't decompose below 650 °C. Most of the processes that grew the metal burn the ligands of Ru, Rh or Ir, and none confirms the model's growth from a chloride, or of a silicide or an aluminide.", "The model also missed our pass mark on published processes for Co, Cu, Ni, Pt, W and four nitrides, with no silicide or aluminide among them. They were listed beforehand, but the model was then changed after runs on closely related cycles, and a few weren't calculated. In rev-vdW-DF2 it grew the metal in 13 of 15 that did (7 if every adsorbate crowds every other, and 4 in RPBE), though two of those were only a Cu precursor's own decomposition. The count stayed at 13 until more of nitrogen's steps were added, which made it 14, but that came after these results had been seen, so the gain is no test. It grew the metal in just 2 of 12 more that had been set aside as poorer tests. It grew a conducting nitride in 2 of 10 that did, and only from 450 °C. Of 28 that gave an oxide, another nitride or nothing, it wrongly grew the conductor in 11 (4 with that crowding), and nothing in 14. With O₂ or O₃ as the only co-reactant, all 12 processes of Co, Cu, Ni and W really gave oxides, but it gave the metal in 7. It was off by a mean 122 K (23% of the absolute temperature; +89 K with its sign) in 11 lowest reported temperatures of growth, most of all on the nitrides, against 79 K for guessing their median. In 11 temperatures of decomposition, many only bounds and none on Cu or Ni, it was off by 264 K (51%; +264 K), or 135 K (26%; +84 K) with graphite, against 66 K. Those figures count as 650 °C the 2 that didn't grow below that, and the 7 that didn't decompose (1 with graphite).", "Against the tabulated enthalpies of 26 whole reactions of 12 precursors (halides, carbonyls and RuO₄), for each molecule of precursor, the mean absolute error was 1.57 eV (47% of the mean size) in rev-vdW-DF2, 1.59 (47%) in r²SCAN+rVV10, 1.94 (57%) in optB88-vdW and 1.76 (52%) in RPBE. Every one was too far uphill in every method, so the methods' spread doesn't show this error. VASP repeated three of them in all but RPBE, and was a further 0.05 to 0.36 eV uphill (2% to 13% of the error). In rev-vdW-DF2, 93 differences between them of over 0.3 eV (5.1 on average) were 15% off, and 95% had the right sign. So rev-vdW-DF2 missed our pass mark (0.5 eV and 15%). For 3 that burn two precursors' ligands, the mean absolute error was 5.53 eV (8.9% of the mean size) in rev-vdW-DF2, 4.46 (7.1%) in r²SCAN+rVV10, 5.67 (9.1%) in optB88-vdW and 4.88 (7.8%) in RPBE. So rev-vdW-DF2 missed our pass mark (the same).", "Against 15 barriers of small molecules on Ru, Rh, Ir and NiAl, derived from measurements (three are those of functionals that match molecular beams, one of them RPBE), the mean absolute error was 0.41 eV (46% of the mean size) in rev-vdW-DF2, 0.50 (55%) in r²SCAN+rVV10, 0.35 (39%) in optB88-vdW and 0.16 (18%) in RPBE. On average rev-vdW-DF2 put the 7 from the gas 0.56 eV (77%) too low, the 5 splittings on the surface 0.29 eV (31%) too low and the 3 recombinations 0.28 eV (22%) too high. In rev-vdW-DF2, 29 differences between them of over 0.2 eV (0.87 on average) were 58% off, and 86% had the right sign. So rev-vdW-DF2 missed our pass mark (0.2 eV and 25%, with differences under 50% off and 85% right in sign). RPBE met it. Trends between faces are barely tested. No measured case had a halogen, a precursor or a large ligand, or was on Mo or a silicide.", "Against 9 binding energies of H, O and small molecules on Ru, Rh and Ir, derived from measurements, the mean absolute error was 0.33 eV (29% of the mean size) in rev-vdW-DF2, 0.49 (43%) in r²SCAN+rVV10, 0.33 (29%) in optB88-vdW and 0.29 (25%) in RPBE. In rev-vdW-DF2, all of them were too strong. RPBE's error is mostly that of NH₃ and two alkanes, which it binds too weakly or not at all. In rev-vdW-DF2, 7 differences between them of over 0.2 eV (0.61 on average) were 25% off, and 100% had the right sign. So rev-vdW-DF2 missed our pass mark (0.2 eV and 25%, with differences under 50% off and 85% right in sign). Trends between faces are barely tested. No measured case had a halogen, a precursor or a large ligand, or was on Mo or a compound."], "this_network": {"fragments": 62, "steps": {"with a saddle": 84, "with no saddle on their lowest proposed path": 1, "with an estimated top": 4, "dropped, since a fragment of theirs falls apart by itself": 1}, "layers": 12}, "how_steps_are_given": "Each functional's list is the reaction energy and the barrier (electronic, in eV), and log10 of the rate constant per second at 200, 300 and 400 °C. All are for the bare face, and count from reactants that lie apart, so crowding changes them. A rate is the constant times each reactant's coverage, and a landing's is for one site at its dose's pressure. The bonds and the prefactor are rev-vdW-DF2's, and the prefactor goes with the electronic barrier at 300 °C. The lists of fastest steps rank only scissions, chosen transfers and desorption, and not additions or most other reverse steps, which may be faster.", "cycle": {"simulation": "rev-vdW-DF2's at 275 °C", "outcome": "self-limited growth", "its last cycle's balance for each Cu atom, to two figures, without traces but with side reactions, which an endless supply of gas can make huge": "Cu(acac)2(g) + 3.1 CH3CH2I(g) → Cu(s) + 0.88 Hacac(g) + 0.45 CH3C(CH2)OH(g) + 0.67 CH3CCH(g) + 1.1 CH2CO(g) + 3 C2H4(g) + 0.31 H2(g) + 1.3 I2(g) + 0.67 H2O(g) + 0.42 HI(g)", "doubt": "For its gases to leave at 275 °C, the model's crowding has to weaken their binding: I2's by at least 1.6 eV. On a real face they may stay, or react in another way.", "route": "One closed route along that cycle's net flows, for one unit of Cu. Others run beside it, so its net reaction needn't be the balance. On balance this route takes up no CH3CH2I.", "net": {"reaction": "Cu(acac)2(g) + H2(g) → Cu(s) + 2 Hacac(g)", "electronic energy, and free energy at 200, 300 and 400 °C with each gas at 1 bar, in eV": {"rev-vdW-DF2": [-1.27, -1.31, -1.34, -1.37], "r²SCAN+rVV10": [-1.03, -1.07, -1.11, -1.13], "optB88-vdW": [-1.07, -1.11, -1.14, -1.17], "RPBE": [-1.18, -1.22, -1.26, -1.28]}, "agreement": "The functionals agree on the sign at 300 °C, where they differ by up to 0.23 eV, or 19% of its mean size.", "by_other_methods": {"about": "Enthalpy at 298 K, partly from measurement. The gases and the solid's free atoms are in each method, in Gaussians, with rev-vdW-DF2's vibrations. The atoms condense by their elements' measured enthalpies of sublimation (CRC Handbook, 2000), and a compound forms from its elements in rev-vdW-DF2. It has no spin–orbit coupling, whose lowering of a heavy atom would put deposition further downhill. No rate or simulation uses it. Against the tabulated enthalpies of 12 reductions of gaseous halides and oxides by H₂, the mean absolute error was 0.46 eV (20% of the mean size) in ωB97M-V, 0.55 (23%) in ωB97M(2) and 0.35 (15%) in CCSD(T). So ωB97M-V missed our pass mark (0.5 eV and 15%). On the 26 reactions by which the slabs' methods were checked, the mean absolute error was 0.72 eV (21% of the mean size) in ωB97M-V, 0.85 (25%) in ωB97M(2) and 0.32 (9.4%) in CCSD(T). On the 3 that burn ligands, the mean absolute error was 1.68 eV (2.7% of the mean size) in ωB97M-V, 1.68 (2.7%) in ωB97M(2) and 0.32 (2.1%) in CCSD(T) (on the 1 that gave a value). No scored case had Rh or Ir.", "enthalpy_at_25_°C_eV": {"ωB97M-V": -0.87, "ωB97M(2)": -0.95}}}, "doses": [{"dose": "Cu(acac)2", "sum": "Cu(acac)2(g) + 2 H* → Cu(s) + 2 Hacac(g)", "steps": [{"step": "Cu(acac)2(g) → Cu(acac)2*", "rev-vdW-DF2": [-1.55, 0.0, 3.7, 3.7, 3.6], "r²SCAN+rVV10": [-2.0, 0.0, 3.7, 3.7, 3.6], "optB88-vdW": [-1.8, 0.0, 3.7, 3.7, 3.6], "RPBE": [0.94, 0.94, -11.4, -9.6, -8.2]}, {"step": "Cu(acac)2* → Cu(acac)* + acac*", "rev-vdW-DF2": [-0.04, 0.1, 11.4, 11.6, 11.7], "r²SCAN+rVV10": [-0.05, 0.1, 11.4, 11.6, 11.8], "optB88-vdW": [0.02, 0.11, 11.3, 11.5, 11.7], "RPBE": [-0.54, 0.0, 13.0, 13.1, 13.1], "bonds_at_the_saddle": "Cu–O 2.41 Å", "log10_prefactor": 12.5}, {"step": "Cu(acac)* → Cu* + acac*", "rev-vdW-DF2": [0.57, 0.67, 5.7, 7.0, 7.8], "r²SCAN+rVV10": [0.52, 0.65, 5.9, 7.1, 7.9], "optB88-vdW": [0.53, 0.62, 6.3, 7.4, 8.2], "RPBE": [0.96, 1.08, 1.3, 3.3, 4.7], "bonds_at_the_saddle": "Cu–O 2.54 Å", "log10_prefactor": 12.8}, {"step": "acac* + H* → Hacac*", "times": "2", "rev-vdW-DF2": [-0.1, 0.94, 4.2, 5.8, 7.0], "r²SCAN+rVV10": [0.28, 1.18, 1.6, 3.7, 5.2], "optB88-vdW": [-0.1, 0.99, 3.6, 5.4, 6.6], "RPBE": [-0.41, 1.01, 3.3, 5.1, 6.4], "bonds_at_the_saddle": "O–H 1.42 Å", "log10_prefactor": 14.1}, {"step": "Hacac* → Hacac(g)", "times": "2", "rev-vdW-DF2": [0.58, 0.58, 10.8, 11.7, 12.3], "r²SCAN+rVV10": [0.81, 0.81, 8.3, 9.7, 10.6], "optB88-vdW": [0.73, 0.73, 9.2, 10.4, 11.2], "RPBE": [-0.42, 0.0, 13.0, 13.1, 13.1], "log10_prefactor": 16.8}, {"step": "Cu* → Cu(s)", "reaction_energy_eV": {"rev-vdW-DF2": -0.81, "r²SCAN+rVV10": -0.97, "optB88-vdW": -0.76, "RPBE": -0.7}}]}, {"dose": "H2", "sum": "H2(g) → 2 H*", "steps": [{"step": "H2(g) → H2*", "rev-vdW-DF2": [-0.04, 0.0, 5.8, 5.7, 5.7], "r²SCAN+rVV10": [-0.05, 0.0, 5.8, 5.7, 5.7], "optB88-vdW": [-0.05, 0.0, 5.8, 5.7, 5.7], "RPBE": [0.02, 0.02, 5.8, 5.7, 5.7]}, {"step": "H2* → 2 H*", "rev-vdW-DF2": [-0.37, 0.55, 4.8, 5.6, 6.2], "r²SCAN+rVV10": [-0.67, 0.33, 7.1, 7.5, 7.7], "optB88-vdW": [-0.27, 0.67, 3.5, 4.6, 5.3], "RPBE": [-0.19, 0.75, 2.7, 3.9, 4.7], "bonds_at_the_saddle": "H–H 1.00 Å", "log10_prefactor": 10.4}]}]}, "competing_reactions": {"fastest_steps_of_each_reactant_and_ligand": {"Cu(acac)2*": [{"step": "Cu(acac)2* → Cu(acac)* + acac*", "values": "as above"}, {"step": "Cu(acac)2* + H* → Cu(acac)* + Hacac*", "note": "Its top is the highest of several saddles.", "rev-vdW-DF2": [-0.14, 0.66, 5.8, 7.0, 7.9], "r²SCAN+rVV10": [0.23, 0.85, 3.8, 5.3, 6.4], "optB88-vdW": [-0.08, 0.69, 5.5, 6.7, 7.6], "RPBE": [-0.96, 0.73, 5.1, 6.4, 7.4], "bonds_at_the_saddle": "Cu–O 2.03 Å, O–H 1.48 Å", "log10_prefactor": 12.8}, {"step": "Cu(acac)2* → Cu(acac)2(g)", "rev-vdW-DF2": [1.55, 1.55, 1.6, 4.4, 6.4], "r²SCAN+rVV10": [2.0, 2.0, -3.2, 0.4, 2.9], "optB88-vdW": [1.8, 1.8, -1.0, 2.2, 4.5], "RPBE": [-0.94, 0.0, 13.0, 13.1, 13.1], "log10_prefactor": 18.0}], "CH3CH2I*": [{"step": "CH3CH2I* → C2H5* + I*", "rev-vdW-DF2": [-0.65, 10.0, 10.6, 11.1], "r²SCAN+rVV10": [-0.97, 0.17, 13.0, 13.1, 13.1], "optB88-vdW": [-0.62, 0.43, 10.3, 10.9, 11.3], "RPBE": [-0.43, 0.51, 9.5, 10.2, 10.8], "bonds_at_the_saddle": "C–I 3.60 Å", "log10_prefactor": 14.7}, {"step": "CH3CH2I* → CH3CH2I(g)", "rev-vdW-DF2": [0.67, 0.67, 9.4, 10.5, 11.2], "r²SCAN+rVV10": [0.88, 0.88, 7.2, 8.7, 9.7], "optB88-vdW": [0.72, 0.72, 8.9, 10.1, 10.9], "RPBE": [-0.15, 0.0, 13.0, 13.1, 13.1], "log10_prefactor": 16.4}, {"step": "CH3CH2I* → CH3CHI* + H*", "rev-vdW-DF2": [0.69, 1.5, -1.7, 0.8, 2.5], "r²SCAN+rVV10": [0.49, 1.41, -0.8, 1.5, 3.2], "optB88-vdW": [0.74, 1.59, -2.7, 0.0, 1.8], "RPBE": [0.98, 1.81, -5.0, -2.0, 0.2], "bonds_at_the_saddle": "C–H 1.63 Å", "log10_prefactor": 14.0}], "H2*": [{"step": "H2* → H2(g)", "rev-vdW-DF2": [0.04, 0.04, 11.2, 11.1, 11.0], "r²SCAN+rVV10": [0.05, 0.05, 11.1, 11.1, 11.0], "optB88-vdW": [0.05, 0.05, 11.1, 11.0, 11.0], "RPBE": [-0.02, 0.0, 11.9, 11.6, 11.5], "log10_prefactor": 11.4}, {"step": "H2* → 2 H*", "values": "as above"}], "acac*": [{"step": "acac* → CH3C(O)CHC(CH2)O* + H*", "rev-vdW-DF2": [0.44, 1.16, 1.4, 3.2, 4.5], "r²SCAN+rVV10": [0.18, 1.05, 2.5, 4.1, 5.3], "optB88-vdW": [0.57, 1.29, -0.1, 2.0, 3.5], "RPBE": [0.95, 1.57, -3.0, -0.4, 1.4], "bonds_at_the_saddle": "C–H 1.68 Å", "log10_prefactor": 13.4}, {"step": "acac* → CH3C(CH)O* + CH3CO*", "rev-vdW-DF2": [1.1, 1.28, -0.8, 1.4, 3.1], "r²SCAN+rVV10": [1.03, 1.26, -0.6, 1.6, 3.2], "optB88-vdW": [1.2, 1.38, -1.9, 0.6, 2.3], "RPBE": [1.09, 1.5, -3.2, -0.5, 1.4], "bonds_at_the_saddle": "C–C 2.19 Å", "log10_prefactor": 12.7}]}, "the_precursor_alone": {"about": "One dose and purge of the precursor on the clean face at 400 °C, in rev-vdW-DF2's simulation.", "gases_given_off_less_taken_up_per_nm2": {"CH2CO(g)": 6.4, "Cu(acac)2(g)": -5.8, "Hacac(g)": 5.2, "H2O(g)": 2.4, "CH3CCH(g)": 2.2, "H2(g)": 0.94, "CO(g)": 0.016}, "left_on_each_nm2": {"CH3C(C)O*": 2.9, "CH2CC*": 1.2, "O*": 1.1, "CH3CC*": 0.085, "CH3C(CH)O*": 0.054}, "one_of_its_routes": "Cu(acac)2(g) → Cu(s) + 4/3 Hacac(g) + 2/3 CH3C(C)O* + 2/3 CH2CO(g)", "steps": [{"step": "Cu(acac)2(g) → Cu(acac)2*", "values": "as above"}, {"step": "Cu(acac)2* → Cu(acac)* + acac*", "values": "as above"}, {"step": "Cu(acac)* → Cu* + acac*", "values": "as above"}, {"step": "acac* → CH3C(O)CHC(CH2)O* + H*", "times": "2/3", "values": "as above"}, {"step": "CH3C(O)CHC(CH2)O* → CH3C(CH)O* + CH2CO*", "times": "2/3", "rev-vdW-DF2": [1.32, 1.32, 0.9, 3.3, 5.0], "r²SCAN+rVV10": [1.51, 1.53, -1.4, 1.4, 3.3], "optB88-vdW": [1.31, 1.31, 1.2, 3.5, 5.2], "RPBE": [0.72, 0.98, 4.5, 6.2, 7.5], "bonds_at_the_saddle": "C–C 2.54 Å", "log10_prefactor": 14.9}, {"step": "CH3C(CH)O* → CH3C(C)O* + H*", "times": "2/3", "rev-vdW-DF2": [0.83, 1.45, -0.7, 1.8, 3.5], "r²SCAN+rVV10": [0.8, 1.48, -1.0, 1.5, 3.3], "optB88-vdW": [0.87, 1.5, -1.2, 1.3, 3.1], "RPBE": [0.86, 1.53, -1.5, 1.1, 2.9], "bonds_at_the_saddle": "C–H 1.86 Å", "log10_prefactor": 14.5}, {"step": "acac* + H* → Hacac*", "times": "4/3", "values": "as above"}, {"step": "Hacac* → Hacac(g)", "times": "4/3", "values": "as above"}, {"step": "CH2CO* → CH2CO(g)", "times": "2/3", "rev-vdW-DF2": [0.39, 0.39, 12.1, 12.6, 13.0], "r²SCAN+rVV10": [0.55, 0.55, 10.4, 11.2, 11.8], "optB88-vdW": [0.42, 0.42, 11.7, 12.3, 12.7], "RPBE": [-0.16, 0.0, 13.0, 13.1, 13.1], "log10_prefactor": 16.0}, {"step": "Cu* → Cu(s)", "values": "as above"}]}, "by_thermodynamics": {"about": "Each reactant's most favourable overall reaction by itself or with the film, whatever its rate, among the calculated solids and this network's gases, by rev-vdW-DF2's free energy at 300 °C.", "Cu(acac)2": {"reaction": "Cu(acac)2(g) → Cu(s) + 9/2 C(s) + 2 CO2(g) + 7/2 CH4(g)", "electronic energy, and free energy at 200, 300 and 400 °C with each gas at 1 bar, in eV": {"rev-vdW-DF2": [-3.47, -6.43, -6.98, -7.52], "r²SCAN+rVV10": [-3.21, -6.17, -6.73, -7.27], "optB88-vdW": [-3.44, -6.4, -6.96, -7.5], "RPBE": [-3.61, -6.57, -7.13, -7.67]}, "agreement": "The functionals agree on the sign at 300 °C, where they differ by up to 0.40 eV, or 6% of its mean size."}, "CH3CH2I": {"reaction": "Cu(s) + CH3CH2I(g) → CuI(s) + 3/4 C(s) + 5/4 CH4(g)", "electronic energy, and free energy at 200, 300 and 400 °C with each gas at 1 bar, in eV": {"rev-vdW-DF2": [-1.14, -1.24, -1.25, -1.26], "r²SCAN+rVV10": [-1.24, -1.33, -1.35, -1.36], "optB88-vdW": [-1.25, -1.35, -1.36, -1.37], "RPBE": [-0.77, -0.87, -0.88, -0.89]}, "agreement": "The functionals agree on the sign at 300 °C, where they differ by up to 0.48 eV, or 40% of its mean size."}, "H2": "none"}, "decomposition_in_the_gas": {"method": "Single points in Gaussian bases in our DFT code, on PBE0-D3(BJ) structures, for the single steps that a search with the learned potential OrbMol-v2 found likeliest. Saddles have transition-state theory's rates, and bonds that break without one a ceiling, from rejoining at every collision. The rates are for 10 Pa of the vapour in 100 Pa of N2, and are forward ones alone, so less is lost where the products rejoin. Surfaces, chains and routes of several steps aren't counted, and can be far faster. Against 5 measured rates of silanes' and aluminium alkyls' eliminations at high pressure, the rates were off by a mean factor of 18.1 in ωB97M-V, 19.8 in PBE0-D3(BJ) and 86.0 in r²SCAN-D4. As free-energy barriers, in ωB97M-V, 8 differences between them of over 0.2 eV (0.68 on average) were 29% off, and 100% had the right sign. So ωB97M-V missed our pass mark (tenfold, with differences under 50% off and 85% right in sign). No transition metal's rate was checked, nor the slowing at low pressure. These rates aren't in the simulation.", "Cu(acac)2": {"fastest_at_400_°C": "Cu(acac)2 → Cu(acac) + acac", "log10 of a ceiling on the calculated channels' forward rate per second at 200, 300 and 400 °C": {"ωB97M-V": [-11.2, -6.0, -2.1], "PBE0-D3(BJ)": [-11.6, -6.8, -3.0], "r²SCAN-D4": [-8.2, -4.2, -1.4], "ωB97M(2)": [-9.2, -4.1, -0.4]}}, "CH3CH2I": {"fastest_at_400_°C": "CH3CH2I → C2H5 + I", "log10 of a ceiling on the calculated channels' forward rate per second at 200, 300 and 400 °C": {"ωB97M-V": [-9.1, -5.1, -2.4], "PBE0-D3(BJ)": [-9.4, -5.3, -2.5], "r²SCAN-D4": [-8.0, -4.2, -1.5], "ωB97M(2)": [-10.2, -6.0, -3.1], "CCSD(T)": [-10.0, -5.8, -3.0]}}, "H2": {"fastest_at_400_°C": "H2 → 2 H", "log10 of a ceiling on the calculated channels' forward rate per second at 200, 300 and 400 °C": {"ωB97M-V": [-39.8, -31.6, -25.8], "PBE0-D3(BJ)": [-38.0, -30.1, -24.5], "r²SCAN-D4": [-39.4, -31.3, -25.6], "ωB97M(2)": [-39.8, -31.6, -25.8], "CCSD(T)": [-40.2, -31.9, -26.1]}}}}, "simulated_growth": {"about": "Simulated every 25 °C. Growth is the metal's atoms a nm² in the last cycle, and counts from 0.15. It's unlimited, as in chemical vapour deposition, if it's over 30 or if a dose of the precursor by itself still deposits over a quarter as much after 200 to 1,900 s of it, on the shared steps, which lack any traps or routes that this cycle's add. That deposit may then still be changing, by tenfold or more. What one reactant deposits otherwise is named at about that share, and etching is a net loss of the metal. Such rates assume an endless supply of gas. Self-limited growth needn't be saturated, since the cycle may clear the residues that stop a reactant by itself. A window is where growth is self-limited, the metal's share of the deposit is within 9 at.% of the film's, the precursor doesn't go on depositing with its residues, and no foreign solid is named. One is named only if it's favoured at the end of every dose (in unlimited growth, of the precursor's), among the elements and the incomplete set of compounds, nearly all binary, that were calculated. The face also has to hold over one atom a nm² of each of its foreign elements, even if only in whole ligands, so a solid may be favoured within a window too. Of several, the one that gains most for each of its atoms is named, though another may be more stable. All four functionals put every checked deposition from a halide, a carbonyl or RuO4 too far uphill, by about half of its enthalpy's mean size, so a lack of growth, or etching, may be false even where they agree.", "doubt": "As the precursor lands, a ligand already lets go of much of its hold on the metal, so its binding includes that, and its first barriers aren't those of the whole molecule. Whether a search finds such a form is partly chance, and can make similar precursors' binding differ by over 2 eV. The precursor's carbon has no sink in the model's main runs, so any that stays shuts the face, and limits the growth by assumption. A lack of deposition by the precursor alone, or a window's upper end, is therefore no sign that it's stable. In the other limit, if its carbon can also become graphite with no barrier, which may be too easy, the precursor alone first goes on depositing at 450 °C in rev-vdW-DF2. Only bare C atoms and chains become graphite, so any other fragments can jam the face, and delay that by over 100 K. Up to 400 °C the film is etched as CuI in only some functionals (375 to 400 °C in RPBE), so that may be their error. At 375 °C that gas's vapour pressure is about 1e-5 Pa in rev-vdW-DF2, 1e-8 Pa in r²SCAN+rVV10, 1e-5 Pa in optB88-vdW and 1e2 Pa in RPBE.", "rev-vdW-DF2": {"outcomes": {"50 to 125 °C": "self-limited growth", "150 to 225 °C": "no growth of Cu", "250 to 475 °C": "self-limited growth", "500 to 650 °C": "etching"}, "°C": [100, 150, 200, 250, 300, 350, 400], "Cu in a cycle": [1.3, 0.075, 0.072, 0.34, 4.8, 5.5, 5.7], "Cu from the precursor alone, with no sink for its carbon": [0, 0.023, 0, 0, 0, 0.013, 0], "Cu from the precursor alone, if its residues can form solids, and its carbon graphite, with no barrier": [0, 0.023, 0, 0, 0, 0.013, 0], "still_changing_in_the_last_cycle": "125 to 150 °C", "earlier_cycles_that_did_grow_where_the_last_doesn't,_if_ten_or_more": {"150 °C": 41}, "C left in broken ligands by its first dose": [0.7, 4.1, 11, 17, 17, 14, 13]}, "r²SCAN+rVV10": {"outcomes": {"50 to 75 °C": "no growth of Cu", "100 to 575 °C": "self-limited growth", "600 to 625 °C": "etching", "650 °C": "etching; the precursor by itself deposits more if its residues can form Cu4O3"}, "°C": [100, 150, 200, 250, 300, 350, 400], "Cu in a cycle": [0.39, 1.3, 0.19, 0.22, 2.6, 3.1, 3.2], "Cu from the precursor alone, with no sink for its carbon": [0, 0, 0.015, 0, 0, 0, 0.0055], "Cu from the precursor alone, if its residues can form solids, and its carbon graphite, with no barrier": [0, 0, 0.015, 0, 0, 0, 0.0079], "still_changing_in_the_last_cycle": "175 °C", "C left in broken ligands by its first dose": [6.8, 13, 16, 13, 17, 17, 16], "at_75_°C_where_the_cycles_give_no_growth": {"left_on_each_nm2": {"I*": 7.8, "acac*": 2.8, "H*": 1.7, "CH3C(O)CHC(CH2)O*": 0.28}, "most_limiting_step": "acac* + H* → Hacac*, in the dose and purge of H2. Its barrier on the bare face is 1.18 eV. Made ten times faster both ways, it raises the growth a few cycles later from 0.1 to 0.65, the most of 6 tried that pile up no residue. Over the last 20 of 200 more cycles the mean growth is 0.65 with that haste, and 0.1 without."}}, "optB88-vdW": {"outcomes": {"50 to 100 °C": "no growth of Cu", "125 to 150 °C": "self-limited growth", "175 to 250 °C": "no growth of Cu", "275 to 475 °C": "self-limited growth", "500 to 625 °C": "etching", "650 °C": "etching; the precursor by itself deposits more if its residues can form Cu2O"}, "°C": [100, 150, 200, 250, 300, 350, 400], "Cu in a cycle": [0.066, 0.37, 0.01, 0.081, 2.1, 5.5, 5.6], "Cu from the precursor alone, with no sink for its carbon": [0, 0.022, 0, 0, 0, 0.019, 0.014], "Cu from the precursor alone, if its residues can form solids, and its carbon graphite, with no barrier": [0, 0.022, 0, 0, 0, 0.022, 0.019], "still_changing_in_the_last_cycle": "150 to 175 °C", "earlier_cycles_that_did_grow_where_the_last_doesn't,_if_ten_or_more": {"175 °C": 33}, "C left in broken ligands by its first dose": [0.034, 0.45, 4.9, 16, 17, 15, 12], "at_100_°C_where_the_cycles_give_no_growth": {"left_on_each_nm2": {"I*": 5.6, "acac*": 2.9}, "most_limiting_step": "H2* → 2 H*, in the dose and purge of H2. Its barrier on the bare face is 0.67 eV. Made ten times faster both ways, it raises the growth a few cycles later from 0.066 to 0.27, the most of 6 tried that pile up no residue. Over the last 20 of 200 more cycles the mean growth is 0.27 with that haste, and 0.066 without."}}, "RPBE": {"outcomes": {"50 to 325 °C": "no growth of Cu", "350 to 650 °C": "etching"}, "°C": [100, 150, 200, 250, 300, 350, 400], "Cu in a cycle": [0, 0, 0, 0, -0.04, -0.31, -1.3], "Cu from the precursor alone, with no sink for its carbon": [0, 0, 0, 0, 0, 0, 0], "Cu from the precursor alone, if its residues can form solids, and its carbon graphite, with no barrier": [0, 0, 0, 0, 0, 0, 0], "C left in broken ligands by its first dose": [0, 0, 0, 0, 0, 0, 0], "at_325_°C_where_the_cycles_give_no_growth": {"left_on_each_nm2": {"I*": 3.2}}}, "rev-vdW-DF2, if every adsorbate crowds every other": {"50 to 325 °C": "no growth of Cu", "350 to 575 °C": "self-limited growth", "600 to 650 °C": "etching"}, "rev-vdW-DF2, if a metal atom can join or leave the film with one halogen, as at a kink": {"50 to 125 °C": "self-limited growth", "150 to 225 °C": "no growth of Cu", "250 to 475 °C": "self-limited growth", "500 to 650 °C": "etching"}}, "one_simulated_cycle": {"about": "Cycle 6 of rev-vdW-DF2's simulation at 275 °C, on each nm². Only the largest amounts are given.", "doses": [{"dose": "Cu(acac)2", "gases_given_off_less_taken_up": {"CH2CO(g)": 1.2, "Cu(acac)2(g)": -1.1, "Hacac(g)": 0.97, "H2(g)": 0.093, "H2O(g)": 0.04}, "left_after_its_purge": {"CH3C(CH)O*": 5.4, "I*": 5.0, "CH3C(C)O*": 0.16}}, {"dose": "CH3CH2I", "gases_given_off_less_taken_up": {"CH3CH2I(g)": -3.4, "C2H4(g)": 3.4, "H2(g)": 1.5, "I2(g)": 1.5, "HI(g)": 0.13, "CH3CCH(g)": 0.11, "H2O(g)": 0.083}, "left_after_its_purge": {"I*": 5.3, "CH3C(CH)O*": 5.2, "CH3C(C)O*": 0.14, "O*": 0.073}}, {"dose": "H2", "gases_given_off_less_taken_up": {"H2(g)": -1.3, "CH3CCH(g)": 0.63, "H2O(g)": 0.62, "CH3C(CH2)OH(g)": 0.49, "HI(g)": 0.33}, "left_after_its_purge": {"I*": 5.0, "CH3C(CH)O*": 4.1, "CH3C(C)O*": 0.11, "O*": 0.096, "CH3CC*": 0.058}}]}, "simulated_window_up_to_400_°C": {"rev-vdW-DF2": "50 to 125 and 250 to 400 °C", "r²SCAN+rVV10": "100 to 400 °C", "optB88-vdW": "125 to 150 and 275 to 400 °C", "RPBE": "none", "agreement": "The functionals disagree on whether there is one.", "rev-vdW-DF2, if every adsorbate crowds every other": "350 to 400 °C", "rev-vdW-DF2, if a metal atom can join or leave the film with one halogen, as at a kink": "50 to 125 and 250 to 400 °C", "what the precursor's own deposition leaves of each window if its carbon can also become graphite with no barrier": {"rev-vdW-DF2": "50 to 125 and 250 to 400 °C", "r²SCAN+rVV10": "100 to 400 °C", "optB88-vdW": "125 to 150 and 275 to 400 °C"}, "caveat": "Within rev-vdW-DF2's window, a long dose of the precursor by itself favours solid C. It might go on decomposing on that solid, which the model can't show, so a real window may end far lower.", "solids_within_a_cycle": "At 275 °C rev-vdW-DF2 favours solid C after CH3CH2I, by 0.72 eV an atom. The model keeps such atoms on top, for another dose to remove, so a real film may be less pure, or that solid."}}